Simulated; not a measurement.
{"formula": "Sc6Mo7", "space_group": "R-3m", "property": "optical response and colour of a metal", "method": {"name": "r²SCAN", "program": "dft", "known_error": "In our tests on 21 metals, its reflectance near 633 nm missed the measured one by 4 percentage points in the median, but by 19 to 28 in copper, TiN and AuAl₂, and in an earlier test by 38 in VN."}, "notes": ["The spectrum is that of independent particles, without local fields or spin–orbit coupling. The free electrons' damping isn't calculated, but taken as 0.1 eV. The transitions between bands are smeared by 0.1 eV, and their lifetimes, which would smooth peaks and dips, are left out.", "A reflectance is a flat surface's at normal incidence, and the colour is that of its mirror reflection in daylight. They and ε are means over polarisations. The film is free-standing and has that mean ε, and the sunlight is AM1.5G. The sphere is far smaller than the wavelength, and a value for a range is a mean over photon energy.", "The lowest plasmon is taken as the first energy at which ε₁ rises through zero with an ε₂ under 2, or under 5 if that zero is sharp. The strongest peak of energy loss can lie far higher. Over 8 eV ε₁ often grazes zero, so the plasmon can be many eV wide, and another zero could have counted. Its energy hasn't been tested against measurement."], "values": {"unscreened_plasma_energy_of_free_electrons_eV": 4.1, "least_unscreened_plasma_energy_over_polarisations_eV": 2.55, "polarisation_of_plasmon_and_onset": "across c", "lowest_plasmon_eV": 10.77, "interband_onset_eV": null, "reflectance_percent": {"450 nm": 55, "550 nm": 62, "633 nm": 62, "650 nm": 62}, "permittivity_at_633_nm": {"ε1": -6.3, "ε2": 24}, "interband_ε2": {"0.5 eV": 119, "0.75 eV": 79, "1 eV": 52, "1.25 eV": 35, "1.5 eV": 28, "2 eV": 23, "3 eV": 15, "5 eV": 10}, "plasmonic_quality_−ε1/ε2_at_633_nm": 0.27, "colour_CIELAB": {"L*": 83, "a*": -2, "b*": 6, "C*": 6}, "sunlight_absorbed_by_an_opaque_piece_percent": 33, "daylight_through_a_10_nm_film_percent": 20, "width_of_hyperbolic_range_eV": 0.0, "absorption_of_a_small_sphere_in_water_um2_per_um3": {"400 to 700 nm": 14, "700 to 1350 nm": 3.9}, "mean_interband_ε2_from_800_to_2500_nm": 57}, "structure": {"cell": {"a": 5.371, "c": 29.597}, "sites": [["Sc", "6c", 0, 0, 0.1681], ["Sc", "6c", 0, 0, 0.3498], ["Sc", "6c", 0, 0, 0.4514], ["Mo", "3a", 0, 0, 0], ["Mo", "18h", 0.1647, 0.8353, 0.7412]], "relaxed_in": "r²SCAN", "starting_structure": "a calculated one from the Alexandria database"}, "ground_state": {"method": "r²SCAN", "program": "dft", "energy_above_hull_meV_per_atom": 99, "magnetic_order": "none"}, "notes_on_the_results": {"notes": ["The free electrons' plasma energy is 4.10 eV (4.7 across c and 2.5 along c). The plasmon is given for light polarised across c, where the crystal conducts best. With the transitions between bands, the lowest plasmon lies at 10.77 eV, where that polarisation's ε₁ rises through zero and ε₂, with the free electrons' part, is 1.4.", "For light polarised across c, the ε₂ of the transitions between bands is already over 1 at 0.3 eV, the lowest energy that is looked at, so no onset is given. A clear window, in which it stays under 1 just above the plasmon, is looked for only where the plasmon lies under 5 eV.", "The absorption of a small sphere of it in water has no strong, clear peak between 0.5 and 5 eV, but rises to 50 μm² per μm³ by 5 eV. The sphere's plasmon needs ε₁ near −3.5 and a small ε₂."]}, "run_times": {"this_property": ["r²SCAN single point with independent-particle optics (13 atoms, 256 k-points, 222 bands, k·p interpolation between the k-points): 2.3 min on 4 vCPUs (Intel Xeon)."]}}